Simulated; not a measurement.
{"formula": "PtOF2", "space_group": "Pca2_1", "property": "point defect", "of": {"defect": "F vacancy", "site": ["F", "4a", 0.1541, 0.3816, 0.1218]}, "method": {"name": "DD-RSH-CAM supercell at one k-point, with the atoms held where r²SCAN+rVV10 left them after a search in PBEsol, and corrected for its size", "program": "VASP 6.6.1, with our DFT code for the band gap and the permittivities, and pydefect 0.10.1 for the correction", "known_error": "Seven anion vacancies' levels were 0.2 eV from measured ones on average."}, "notes": ["The remaining notes are on the crystal's structure and ground state.", "With spin–orbit coupling a gap in r²SCAN+rVV10 is usually too narrow, so it needn't be nearer the real one than the gap without."], "caution": "Some of these results are doubtful; see the notes after them.", "structure": {"cell": {"a": 4.895, "b": 7.478, "c": 4.938}, "sites": [["Pt", "4a", 0.007, 0.1625, 0], ["O", "4a", 0.1461, 0.0721, 0.3508], ["F", "4a", 0.1541, 0.3816, 0.1218], ["F", "4a", 0.1644, 0.7339, 0.1675]], "relaxed_in": "r²SCAN+rVV10", "starting_structure": "a calculated one from the Open Quantum Materials Database"}, "values": {"host_band_gap_eV": 3.61, "stable_charges": [1, 0], "further_charges_may_be_stable": true, "transition_levels": [{"charges": "+1/0", "above_valence_band_eV": 0.95, "below_conduction_band_eV": 2.66}]}, "ground_state": {"method": "r²SCAN+rVV10", "program": "our DFT code", "energy_above_hull_meV_per_atom": 40, "magnetic_order": "none"}, "notes_on_the_results": {"notes": ["Charges from +1 to −1 were calculated, in a supercell of 64 atoms whose images lie 9.8 Å apart. There, at one mean-value k-point, away from Γ, VASP relaxed six defect structures with PBEsol, and then, with r²SCAN+rVV10, the best at each charge that the defect held. A relaxation stops, often at its first step in the second functional, once it is predicted to gain under 4 meV more in the first or 8 meV in the second, and that gain is counted. One that runs out of steps may have up to 50 meV left. The size correction (after Kumagai and Oba) uses a static permittivity of 4.4 to 8.6 by axis. Of two sites it is on the one that is lowest at a charge of +1, by 1.06 eV in PBEsol. Its other charges were started only there, and on another site its levels may differ.", "VASP then ran DD-RSH-CAM on three of the defect's structures and on the perfect cell, with the atoms held. Those are the states that were stable in r²SCAN or might become so, and the hybrid hasn't tested any other charge. The valence-band top is the perfect cell's highest level, moved by r²SCAN's step from its k-point to the true top, and the gap of 3.6 eV is DD-RSH-CAM's by our DFT code. These values leave out spin–orbit coupling, which narrows the ground state's gap by 0.18 eV. DD-RSH-CAM's share of exact exchange falls from 100% at short range to 18% at long range, which is the inverse of the crystal's electronic permittivity, and is half way between at 0.3 Å. Where a band edge is made of d levels whose shell isn't full, DD-RSH-CAM's gap can be far too wide: by 1 to 3 eV in the monoxides from MnO to NiO (Liu et al., 2020, J. Phys.: Condens. Matter 32, 015502). In our tests it is 0.7 eV too wide in TiO₂, whose shell is empty, and in LiCoO₂, whose cobalt has no moment, it is 6.5 eV where HSE06 gives 4.2.", "A charge of −1 isn't counted, since its last carriers may belong to the host, and stay near the defect only in so small a cell. But it may be a real state of the defect.", "As the Fermi level rises through the gap, the defect's charge seems to go from +1 to 0, then −1. (+1/0) lies 0.95 eV above the valence-band top and 2.66 eV below the conduction-band bottom. (0/−1) isn't settled, and came out 3.10 eV above the valence-band top and 0.52 eV below the conduction-band bottom.", "Counting from the valence-band top, the study from r²SCAN+rVV10's energies, in HSE06's gap of 2.4 eV, has no level in the gap.", "At a charge of +1, its nearest Pt (at first 1.89 Å away) moves about 0.05 Å outwards. At a charge of 0, with one unpaired electron and 71% of the atoms' spin on one Pt, its nearest Pt (at first 1.89 Å away) moves about 0.05 Å inwards. At a charge of −1, its nearest Pt (at first 1.89 Å away) moves about 0.15 Å inwards.", "At a charge of +1, DD-RSH-CAM leaves a force of 2.6 eV/Å, net of any in the perfect cell, on an atom, so that state might gain up to some tenths of an eV by relaxing.", "The remaining notes are on the crystal's structure and ground state.", "In our tests on compounds of Rh, Ir, Pd, Pt or Au with oxygen or a halogen, so narrow a gap in r²SCAN+rVV10 was typically 45 to 65% narrower than HSE06's, which may itself be too wide."]}, "run_times": {"this_property": ["Our DFT code, r²SCAN DFPT permittivity and Born charges with their ground state (16 atoms, 150 k-points, further k-points of its own for the field's response): 37 s on 16 vCPUs (Intel Xeon).", "Our DFT code, RPA@r²SCAN dielectric matrix at one q-point with its ground state (16 atoms, 4 k-points, 754 empty bands, 150 eV screening cutoff): 31 s on 16 vCPUs (Intel Xeon).", "Our DFT code, DD-RSH-CAM single point (16 atoms, 96 k-points): 3.7 min on 16 vCPUs (Intel Xeon).", "Our DFT code, r²SCAN single point, 2 runs (16 atoms): 10 s (75 k-points) and 19 s (216 k-points) on 4 vCPUs (AMD EPYC).", "Our DFT code, r²SCAN single point with band energies (16 atoms, 75 k-points, bands at 95 k-points): 14 s on 16 vCPUs (AMD EPYC).", "Our DFT code, r²SCAN single point with band energies (16 atoms, 75 k-points, bands at 28 k-points): 15 s on 4 vCPUs (AMD EPYC).", "Our DFT code, HSE06 single point with band energies (16 atoms, 96 k-points, bands at 1 k-point): 93 s on 16 vCPUs (AMD EPYC).", "Our DFT code, r²SCAN single point with band energies (16 atoms, 96 k-points, bands at 4 k-points): 16 s on 4 vCPUs (AMD EPYC).", "Our DFT code, r²SCAN DFPT Γ-point phonons, permittivity and Born charges with their ground state (16 atoms, 150 k-points, further k-points of its own for the field's response): 90 s on 16 vCPUs (AMD EPYC).", "pydefect, finite-size charge corrections, 7 runs: 2 to 3 s each on 4 vCPUs (AMD EPYC), summing to 18 s.", "Its runs, timed or not, include those on the perfect crystal, and the semilocal search for the defect's structures."]}}